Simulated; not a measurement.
{"formula": "BaSrAu2As2", "space_group": "P-3m1", "property": "electric field gradients and quadrupole couplings", "method": {"name": "r²SCAN+rVV10", "program": "dft", "known_error": "These runs use's own PAW data, which differ from the ground state's."}, "notes": ["The gradients are for atoms at rest. Vzz is the tensor's principal value of largest size. A coupling is the size of eQVzz/h, for the isotope's tabulated quadrupole moment Q (Stone, IAEA, INDC(NDS)-0833, 2021).", "Spin–orbit coupling is left out, which can move the gradients at and beside Au. In our tests it moved some heavy elements' by next to nothing, and Bi's in Bi₂Se₃ by over half."], "caution": "Some of these results are doubtful; see the notes after them.", "values": {"sites": {"Ba": {"Vzz_1e21_V_per_m2": -2.92, "asymmetry": 0.0, "isotope": "137Ba", "quadrupole_coupling_size_MHz": 16.6, "highest_NQR_line_MHz": 8.32}, "Sr": {"Vzz_1e21_V_per_m2": -0.28, "asymmetry": 0.0, "isotope": "87Sr", "quadrupole_coupling_size_MHz": 2.03, "highest_NQR_line_MHz": 0.339}, "Au": {"Vzz_1e21_V_per_m2": 46.9, "asymmetry": 0.0, "Vzz_axis": "along c", "isotope": "197Au", "quadrupole_coupling_size_MHz": 620, "highest_NQR_line_MHz": 310}, "As": {"Vzz_1e21_V_per_m2": -17.4, "asymmetry": 0.0, "isotope": "75As", "quadrupole_coupling_size_MHz": 130, "highest_NQR_line_MHz": 65.2}}}, "structure": {"cell": {"a": 4.513, "c": 8.721}, "sites": [["Ba", "1a", 0, 0, 0], ["Sr", "1b", 0, 0, 0.5], ["Au", "2d", "1/3", "2/3", 0.2653], ["As", "2d", "1/3", "2/3", 0.7411]], "relaxed_in": "r²SCAN+rVV10", "starting_structure": "a calculated one from the Open Quantum Materials Database"}, "ground_state": {"method": "r²SCAN+rVV10", "program": "dft", "energy_above_hull_meV_per_atom": 0, "magnetic_order": "none"}, "notes_on_the_results": {"notes": ["By Löwdin's projections in the DFT code, Au's d orbitals hold 9.65 electrons, and dxy + dx²−y² − (dxz + dyz)/2 − dz² is −0.04, with z along the axis of Vzz. These counts move charge from anions to cations, so they compare only between sites with like neighbours, and to about 0.03 electron. A positive imbalance makes Vzz more positive, but uneven p orbitals, which aren't counted, often outweigh it.", "The gradient at Au is less sure than the known error says. Those of linear gold(I) were 11 to 38% too small, and those of square-planar gold(III) up to 1.9 mm/s off, most of all where the measured one is near zero.", "At Ba, Sr and As, a coarser mesh of k-points may change the gradient by up to a quarter, or by 0.04 × 10²¹ V/m² where it is small."]}, "run_times": {"this_property": ["r²SCAN+rVV10 single point with electric field gradients (6 atoms, 3,087 k-points): 1.8 min on 4 vCPUs (Intel Xeon).", "r²SCAN+rVV10 single point with electric field gradients on a coarser k-mesh as a check (6 atoms, 1,536 k-points): 24 s on 4 vCPUs (Intel Xeon).", "r²SCAN+rVV10 single point (6 atoms, 726 k-points): 21 s on 4 vCPUs (AMD EPYC).", "Together these used 10 vCPU-minutes."]}}